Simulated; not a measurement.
{"formula": "RbVCl3", "space_group": "P6_3/mmc", "property": "magnetic ground state among collinear orders", "method": {"name": "r²SCAN+U+rVV10 (U = 1 eV on V)", "program": "dft", "known_error": "On oxides and halides with a U in our tests, it told rightly whether a magnet has a net moment or is an antiferromagnet in 158 of 184, missed measured ordered moments by 0.3 μB on average, and gave an order to 10 of 11 that really have none. Its competing phases and elements may have used one too. Put on one zero, their energies agreed within 0.13 meV per atom in nine of ten, but about one magnetic run in fifty ended in another state."}, "notes": ["The moments are spins alone, and a site's is that within a sphere whose radius is about 0.4 of its atom's shortest bond.", "In our tests on five chlorides and bromides, the gap in r²SCAN with a U was up to 1.5 eV too narrow."], "caution": "Some of these results are doubtful; see the notes after them.", "structure": {"cell": {"a": 6.988, "c": 5.953}, "sites": [["Rb", "2c", "1/3", "2/3", 0.25], ["V", "2a", 0, 0, 0], ["Cl", "6h", 0.8361, 0.6722, 0.25]], "relaxed_in": "r²SCAN+U+rVV10 (U = 1 eV on V)", "starting_structure": "a measured one from the Crystallography Open Database"}, "values": {"magnetic_order": "antiferromagnetic", "kind_of_order_is_decided_in_this_method": true, "net_moment_μB_per_formula_unit": 0.0, "site_moments_μB": {"V": [2.43, -2.43]}, "list_of_orders": [{"order": "the ground state's order (spins opposed in all of the V–V pairs at 3.06 Å and 2/3 at 6.96 Å)", "energy_meV_per_magnetic_atom": -111}, {"order": "spins opposed in all of the V–V pairs at 3.06 Å and none at 6.96 Å", "energy_meV_per_magnetic_atom": -111}, {"order": "spins opposed in half of the V–V pairs at 3.06 Å and 2/3 at 6.96 Å", "energy_meV_per_magnetic_atom": -59}, {"order": "spins opposed in half of the V–V pairs at 3.06 Å and none at 6.96 Å", "energy_meV_per_magnetic_atom": -58}, {"order": "parallel spins", "energy_meV_per_magnetic_atom": 0}]}, "measured": ["The measured ordered moment of its V atoms is 2.31 μB, extrapolated to 0 K, by neutron scattering (quoted by Collins and Petrenko, arXiv:cond-mat/9706153, 1997). The order that was measured isn't listed here, so this moment says nothing for or against the calculated order.", "An ordered moment that is measured by neutrons includes the orbital part, and in an antiferromagnet is lowered by zero-point fluctuations of the spins, while a calculated one is the spin within a sphere."], "ground_state": {"method": "r²SCAN+U+rVV10", "program": "dft", "energy_above_hull_meV_per_atom": 0}, "notes_on_the_results": {"notes": ["By their coarse meshes of k-points, the list's energies can be several meV off.", "Spins are opposed in all of the V–V pairs at 2.98 Å. The spins form alternating (102) layers, 2.7 Å apart.", "This is the lowest state found from seven collinear starts. The list's distances and energies, per V, are from rougher runs with fewer k-points, on the structure relaxed from parallel spins. With the two compared states relaxed and with the full k-points, this state lies 127 meV per V below parallel spins. The list leaves out further states, from −0.5 up."]}}